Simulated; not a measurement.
{"formula": "Zn3Ta2O8", "space_group": "C2/c", "property": "thermal expansion", "method": {"name": "the quasi-harmonic approximation to first order (Grüneisen's relation), by finite displacements in r²SCAN", "program": "The DFT code for the forces and stresses, with our own scripts for the phonons and their sums", "known_error": "In our test of r²SCAN on 31 insulators without moments, mostly simple and all bonded in three dimensions, which left out unsettled results, the mean coefficient near 300 K was typically 9% from the measured one, and nine in ten were within 20%."}, "notes": ["Wavevectors q are in the reciprocal axes of the conventional cell.", "The values leave out spin–orbit coupling.", "The remaining notes are on the crystal's structure and ground state.", "In a wide-gap oxide of Ti, V, Nb, Ta, Mo or W, the gap in r²SCAN is typically 0 to 15% below the measured edge of absorption, by our tests."], "values": {"mean_linear_expansion_at_300_K_1e-6_per_K": null}, "structure": {"cell": {"a": 8.866, "b": 8.41, "c": 9.504, "beta": 116.1}, "sites": [["Zn", "4e", 0, 0.2378, 0.25], ["Zn", "8f", 0.1579, 0.4778, 0.9954], ["Ta", "8f", 0.0813, 0.1424, 0.6272], ["O", "8f", 0.04, 0.1014, 0.1045], ["O", "8f", 0.0548, 0.3639, 0.5905], ["O", "8f", 0.15, 0.1345, 0.8552], ["O", "8f", 0.1968, 0.3767, 0.3547]], "relaxed_in": "r²SCAN", "starting_structure": "a calculated one from the Materials Project"}, "ground_state": {"method": "r²SCAN", "program": "dft", "energy_above_hull_meV_per_atom": 0, "magnetic_order": "none"}, "notes_on_the_results": {"notes": ["The expansion isn't settled, since its modes vary too much over the zone: a set of wavevectors and a finer one give mean linear coefficients of 2.4 and 2.4 × 10⁻⁶/K, and differ by up to 1.5 in one direction. Also, its modes vary so much over the zone that these wavevectors don't stand for them, to judge by the learned potentials PET-OMAD and PET-MAD, on structures that the potentials relaxed and DFT didn't. The numbers that follow may be far off, and aren't counted as results. The phonons are frozen waves at one special wavevector, in a supercell of 52 atoms, with the crystal pulled and pushed by up to 0.8%. As a check, another set that samples the zone more coarsely (one special wavevector, in a supercell of 52 atoms) gives a mean coefficient of 2.4 × 10⁻⁶/K and a mean Grüneisen parameter of 0.35, both at 300 K. In one direction the two sets' coefficients differ by up to 1.5 × 10⁻⁶/K. Both sets were chosen from the lattice alone, since none of the learned potentials could guide the choice.", "At 300 K the mean linear coefficient is 2.4 × 10⁻⁶/K: 2.2 along a, 2.7 along b and 2.5 along c. The mean coefficient is −0.5 at 100 K, 1.2 at 200 K, 3.0 at 400 K, 3.4 at 500 K, 3.8 at 700 K, 4.1 at 1000 K and 4.2 at 1300 K, and averages 3.6 from 300 to 1000 K. The modes and the stiffness are kept as at 0 K, so above 300 K a real crystal's coefficient usually rises further than these do.", "At 300 K the coefficient is the mean Grüneisen parameter, 0.35, times the heat capacity, 2.58 J/(K cm³), over three times the bulk modulus, 128.2 GPa by Reuss's bound, all at the volume that zero-point motion gives at 0 K. The first two multiply to the thermal pressure coefficient, by which the pressure rises at fixed volume: 0.91 MPa/K. The full quasi-harmonic approximation, which lets the crystal soften as it swells and here, as a simplification, takes each frequency as a straight line in the strain, gives 2.4 × 10⁻⁶/K, and in insulators tends to overshoot.", "The lowest third of the modes, at 128 cm⁻¹ on average and with 47% of their kinetic energy on Zn, have a Grüneisen parameter of −0.36, and add −1.0 × 10⁻⁶/K to the mean coefficient. For the middle third (313 cm⁻¹, 69% on O) those are 0.71 and 1.7, and for the highest (618 cm⁻¹, 96% on O) 1.13 and 1.7. In the coarser set of wavevectors the parameters differ from these by up to 0.06, and the frequencies by up to 5%.", "Modes with a negative Grüneisen parameter, which stiffen as the crystal swells, take 1.2 × 10⁻⁶/K from the mean coefficient, which is 34% of what the rest adds. In the coarser set that share is 34%. They lie at 92 cm⁻¹ on average, with 44% of their kinetic energy on Ta.", "In so low a symmetry the expansion's principal directions needn't be the cell's axes. The three principal coefficients are 1.8, 2.6 and 2.7 × 10⁻⁶/K at 300 K. The lowest lies at 46° to a, 90° to b and 70° to c, and the highest at 90° to a, 0° to b and 90° to c. At that rate β changes by +0.04° for each 1000 K.", "Zero-point motion changes the static crystal's volume by +0.56%, and warming to 300 K by a further +0.05%, which makes 12.31 Å³ per atom. That takes the bulk modulus from the static crystal's 129.6 GPa to 128.1. The heat capacity at 300 K is 19.1 J/(K·mol of atoms) at constant volume, and 19.2 at constant pressure.", "The calculated modes' frequencies follow, in cm⁻¹ at the volume of 0 K, with each one's Grüneisen parameter under an even pressure in brackets. At q = (1/2, 1/2, 0): 51 (−1.93), 56 (−0.38), 58 (−0.43), 62 (−1.78), 76 (−0.51), 83 (−0.40), 93 (−1.09), 96 (−1.30), 103 (−0.33), 110 (−0.20), 113 (−0.10), 116 (−0.30), 124 (−0.15), 130 (−0.11), 132 (−0.42), 138 (−0.18), 142 (0.09), 161 (−0.55), 168 (0.17), 174 (−0.32), 178 (0.20), 183 (−0.08), 191 (0.13), 192 (0.04), 194 (−0.01), 200 (0.69), 215 (0.23), 225 (0.81), 225 (0.42), 230 (−0.20), 233 (−0.17), 242 (0.83), 249 (0.27), 254 (0.98), 264 (0.45), 276 (0.75), 281 (0.52), 294 (0.34), 294 (0.72), 306 (0.64), 312 (0.81), 318 (0.67), 334 (0.43), 336 (0.53), 357 (0.72), 365 (0.58), 390 (1.31), 410 (1.37), 419 (1.79), 430 (1.49), 433 (1.18), 456 (1.78), 465 (1.69), 467 (1.60), 485 (1.19), 488 (1.19), 493 (1.36), 501 (0.87), 514 (1.72), 523 (1.23), 525 (1.28), 538 (0.60), 579 (1.41), 586 (0.98), 610 (1.09), 627 (1.07), 629 (1.08), 639 (1.04), 657 (1.12), 665 (1.13), 675 (0.98), 714 (0.82), 716 (0.93), 774 (0.86), 785 (0.79), 801 (0.79), 801 (0.72), 823 (0.73).", "In DFT the crystal has no imaginary mode at the wavevectors that were calculated for these numbers, at the volume that it has at rest. It is stable throughout the zone in the learned potentials PET-OMAD, PET-MAD and PET-OMat, on structures that the potentials relaxed and DFT didn't. Left out are defects, melting and other changes of phase, and any anharmonicity beyond the modes' shift with strain.", "A separate calculation of its harmonic spectrum, by frozen waves, found no imaginary mode at its own wavevectors."]}, "run_times": {"this_property": ["The learned potential PET-OMAD, relaxation, and quasi-harmonic phonons in supercells (26-atom unit cell): 3.3 min on 16 vCPUs (Intel Xeon).", "The learned potential PET-MAD, relaxation, and quasi-harmonic phonons in supercells (26-atom unit cell): 4.2 min on 16 vCPUs (Intel Xeon).", "The learned potential PET-OMat, relaxation, and quasi-harmonic phonons in supercells (26-atom unit cell): 3.1 min on 16 vCPUs (Intel Xeon).", "r²SCAN single point, 542 runs: from 6 s (26 atoms, 72 k-points) to 47 s (52 atoms, 24 k-points) on 16 vCPUs, summing to 3.5 h.", "Together these used 58 vCPU-hours."]}}